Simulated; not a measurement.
{"formula": "TiNiSb", "space_group": "F-43m", "property": "vacancy", "of": {"defect": "Sb vacancy", "charge": 0}, "method": {"name": "r²SCAN supercell, relaxed in a fixed cell", "program": "dft", "known_error": "In 25 pure metals the vacancy's energy was 0.3 eV from the measured one on average and up to 1.1 eV off; no alloy or metallic compound was checked, and of magnetic compounds only two oxides, whose O vacancies were 0.3 and 0.9 eV too high."}, "notes": ["The values leave out spin–orbit coupling."], "caution": "Some of these results are doubtful; see the notes after them.", "values": {"formation_energy_with_its_atom_put_in_its_element_eV": null, "element_as": null, "change_of_net_moment_muB": null}, "structure": {"cell": {"a": 5.917}, "sites": [["Ti", "4a", 0, 0, 0], ["Ni", "4c", 0.25, 0.25, 0.25], ["Sb", "4b", 0.5, 0.5, 0.5]], "relaxed_in": "r²SCAN", "starting_structure": "a measured one from the Crystallography Open Database"}, "ground_state": {"method": "r²SCAN", "program": "dft", "energy_above_hull_meV_per_atom": 52, "magnetic_order": "antiferromagnetic"}, "notes_on_the_results": {"notes": ["Those differ slightly, which adds to the error of any difference between the runs, and can by itself fail a check.", "Its energy isn't settled. It changes the moments of atoms over 5.1 Å away by up to 0.6 μB, so the supercell has left the crystal's magnetic state. In a supercell of 48 atoms that repeats every 9.4 Å, the calculation gave 0.98 eV for the vacancy, against rhombohedral Sb (space group R-3m). The cell's net moment changed by 3.06 μB. A lone vacancy's energy in this crystal may be very different, so nothing here counts as a value. A learned potential (PET-OMat) gave DFT its first guess.", "The remaining notes are on the crystal's structure and ground state.", "Learned potentials relaxed some other structures of this formula and put them higher, and DFT didn't calculate them, so one may still be lower.", "DFT often gives a metal weak moments that the real one lacks, so this one's may not be real."]}, "run_times": {"this_property": ["The learned potential PET-OMat, relaxations of a supercell with a vacancy (47 atoms, 1 defect position): 26 s on 16 vCPUs (Intel Xeon).", "r²SCAN relaxation in a fixed cell (47 atoms, 3×3×3 k-mesh, spin-polarised, 6 steps): 46 min on 16 vCPUs (AMD EPYC).", "r²SCAN relaxation in a fixed cell, 2 runs (47 atoms, 3×3×3 k-mesh, spin-polarised, 7 steps): 2.3 h each on 32 vCPUs (AMD EPYC).", "r²SCAN relaxation in a fixed cell, with its SCF unconverged, 2 runs (47 atoms, 3×3×3 k-mesh, spin-polarised): 65 min (3 steps) and 2.2 h (4 steps) on 16 vCPUs (AMD EPYC).", "r²SCAN single point, 4 runs (spin-polarised): from 52 s (6 atoms, 1,440 k-points) to 11 min (47 atoms, 180 k-points) on 16 vCPUs (AMD EPYC), summing to 16 min.", "r²SCAN single point (6 atoms, 216 k-points, spin-polarised): 23 s on 4 vCPUs (AMD EPYC).", "r²SCAN relaxation in a fixed cell (48 atoms, 3×3×3 k-mesh, spin-polarised, 4 steps): 2.8 min on 16 vCPUs (AMD EPYC).", "Together these used 216 vCPU-hours.", "Its runs, timed or not, include those on the perfect crystal, but not any shared ones behind its element's energy."]}}